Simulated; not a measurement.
{"property": "core-level binding energies and their shifts (XPS)", "surface": "Si(100)-(2×1), with one NH₂ and one H on each dimer, and every NH₂ on the same side of the row", "species": "BCl3 (boron trichloride), adsorbed whole. Its B is bonded to 1 N of the surface. It accepts 1 hydrogen bond.", "structure_from": "r²SCAN+rVV10 in our DFT code relaxed it, after a search with a learned potential. It's the lowest structure found in which the adsorbate stays whole, and its reactions, which may lead lower, weren't searched for. In that functional it lies at -1.49 eV from the clean slab and the free adsorbate.", "series": ["Core levels after adsorption of chlorinating gases on Si(100)-(2×1), with one NH₂ and one H on each dimer, and every NH₂ on the same side of the row, changing the gas", "Core levels after adsorption of BCl3 on Si(100), changing how the surface is ended"], "slab": "The slab was cut from the bulk crystal, with 7 atomic layers and an H-capped back. The lowest 2 layers and their H are held. The top's arrangement is the lowest in DFT of several that annealing with the learned potential PET-MAD-S proposed. Here its cell has 56 Si, 28 H, 4 N, B and 3 Cl in all, on 1.18 nm², which makes 0.85 of the added species per nm².", "definition": "A binding energy is the energy that takes one electron out of that atom's core shell, with the other electrons relaxed and the nuclei held, as in the main line of an X-ray photoelectron spectrum (XPS). It counts from the clean face's vacuum level, with the substrate's own lines held where they are on the clean face, as spectra are aligned in practice. A measured spectrum counts from the sample's Fermi level, and so lies several eV lower, so it's the distances between the lines here, the substrate's included, that compare with one. A shift is this line less the other, so that a positive one is a higher binding energy. Its initial-state part is the change in the depth of the shell's Kohn–Sham level without a hole, and its final-state part is the rest, which is negative where the hole is better screened. Satellites, multiplets and vibrations are left out.", "method": "Plane-wave PAW DFT in VASP 6.6.1, in r²SCAN, HSE06 and PBEsol, all on that one structure, with a cutoff of 450 eV, real-space projectors, Gaussian smearing of 0.05 eV, a shifted 2×2 mesh, and the Coulomb kernel cut off across the vacuum. The PAW files are Si_GW, H, N_GW, B and Cl_GW. Each energy is the difference of two self-consistent total energies, with and without the hole (ΔSCF). The hole is spherical and has no spin, and the rest of the core is frozen. The runs have no spin. The electron leaves the slab. Our own classical correction turns the thin slab, with a hole in every cell, into a thick solid with one hole. It treats the hole as a charge in a layered dielectric (after Komsa and Pasquarello, Phys. Rev. Lett. 110, 095505, 2013), whose permittivity is the slab's own answer to a field in r²SCAN. With a hole the bands' fillings are held, with few or no empty bands, so VASP's warnings of too few bands and of their order are expected. The energy is minimised until a step gains under 3 meV, or for at most 16 steps (twice, if those still gain over 30), in PBEsol from the ground state's orbitals, and then in each other functional from the last one's. That aims at the state which grows out of the ground state, though where the hole pulls an empty level down, electrons can drift into it. HSE06 took one point of that mesh, plus r²SCAN's change from there to the whole mesh. Charges are Bader's, from critic2, and count the hole's own. They're only a rough guide to a shift, since a hole makes its atom's basin swell, and the border between two atoms of one element moves easily. So a species' gain of Bader electrons overstates what the hole draws from the slab, most of all where its atom is bonded to the surface. A bond here is a distance within about 0.4 Å of the sum of two covalent radii.", "scale": "The calculation gives only differences, so each functional is made to match one measured line of each element, which no shift depends on: B 1s at 199.98 eV in BCl3 gas (as given by Beach, 1985); Cl 2p3/2 at 207.39 eV in HCl gas (as given by Beach, 1985); N 1s at 405.52 eV in NH3 gas (as given by Jana and Herbert, 2023); Si 2p3/2 at 107.1 eV in SiH4 gas (our estimate from the 107.3 eV that Ozaki et al., 2016 give for Si 2p, which we take for the doublet's centre).", "known_errors": "Our lab check was on bare and ended faces of Si, Ge, diamond and SiC, small organic molecules on Si and Ge, and bare III–V faces. r²SCAN missed 31 measured shifts between two lines of one element in one sample by 0.12 eV on average, or 25% of their mean size (HSE06 by 0.12 eV and PBEsol by 0.14 eV), and by 0.6 at most, and had the right sign in 24 of the 25 of 0.2 eV or more. It missed 6 distances between lines of unlike elements by 0.17 eV on average, or 0.06% (HSE06 by 0.16 eV and PBEsol by 0.24 eV), and by 0.3 at most. In a change of those from one species or surface to another it missed by 0.23 eV, or 25% of the changes' mean size. That met our own marks. It had no case like this one, with such a species on this sort of substrate, so these values' errors may be larger. On the molecules by which we chose the PAW files, r²SCAN's shifts differed on average from those of all-electron PySCF, whose whole core relaxes, by 0.10 eV for B (3%; 5 molecules; 0.12 eV in the final-state part alone), 0.09 eV for Cl (3%; 7 molecules; 0.03 eV in the final-state part alone), 0.04 eV for N (1%; 8 molecules; 0.02 eV in the final-state part alone) and 0.18 eV for Si (7%; 6 molecules; 0.11 eV in the final-state part alone). In tests on a few insulators and semiconductors, a line moved by 0.03 eV on average and 0.16 at most with the holes twice as far apart, at the same coverage (21 holes, in PBEsol); by 0.03 eV on average and 0.10 at most with a thicker slab (9 holes, in PBEsol); by 0.01 eV on average and 0.08 at most with a finer k-mesh (15 holes, in PBEsol); by 0.03 eV on average and 0.13 at most with a cutoff of 600 eV and exact projectors (9 holes, in r²SCAN). No shift of a surface species from a free molecule was checked against measurements, and such a one also has the error of the face's vacuum level. The lines are for this coverage, and include the field of the species in the other cells. In three PBEsol tests outside metals, a quarter of the coverage moved a line by 0.14 to 0.37 eV, or 14 to 27% of the species' change to the vacuum level. A line also depends on its structure: bonds 0.02 Å shorter moved one molecule's Hf 4f by 0.22 eV.", "substrate": {"about": "Its own lines are of a hole on one atom near the clean slab's middle, which is only 6 Å under its outermost atoms, moved by their initial-state shifts to the mean of that element's atoms there.", "binding_energy_eV": {"Si 2p3/2": {"r²SCAN": 103.25, "HSE06": 103.36, "PBEsol": 103.39}}, "standard_deviation_of_those_atoms'_levels_in_r²SCAN_eV": {"Si": 0.16}, "electronic_permittivity_in_the_slab's_middle_in_r²SCAN": 11.3, "change_of_the_vacuum_level_from_the_clean_face's_in_r²SCAN_eV": 0.54}, "lines": [{"line": "B 1s", "atom": "B1", "which_is": "B in BCl3, bonded to 3 Cl, and to N of the surface", "atoms_like_it_with_itself": 1, "bond_lengths_ang": {"Cl": [1.84, 1.85, 1.86], "surface N": [1.58]}, "height_over_the_clean_face's_outermost_heavy_atom_ang": 0.7, "binding_energy_eV": {"r²SCAN": 196.89, "HSE06": 196.81, "PBEsol": 196.9}, "shifts": [{"from": "free BCl3's B bonded to 3 Cl", "eV": {"r²SCAN": -3.09, "HSE06": -3.17, "PBEsol": -3.08}, "initial-state_part_in_r²SCAN_eV": -1.25, "final-state_part_in_r²SCAN_eV": -1.84}], "in_r²SCAN": {"bader_charge_without_and_with_the_hole_e": [2.1, 0.73], "species'_gain_of_bader_electrons_with_the_hole": 0.6, "correction_for_the_hole's_images_already_included_eV": 2.91}}, {"line": "Cl 2p3/2", "atom": "Cl2", "which_is": "Cl in BCl3, bonded to B", "atoms_like_it_with_itself": 3, "bond_lengths_ang": {"B": [1.85]}, "height_over_the_clean_face's_outermost_heavy_atom_ang": 0.2, "binding_energy_eV": {"r²SCAN": 203.46, "HSE06": 203.45, "PBEsol": 203.44}, "shifts": [{"from": "free BCl3's Cl bonded to B", "eV": {"r²SCAN": -3.42, "HSE06": -3.44, "PBEsol": -3.42}, "initial-state_part_in_r²SCAN_eV": -1.55, "final-state_part_in_r²SCAN_eV": -1.87}], "in_r²SCAN": {"bader_charge_without_and_with_the_hole_e": [-0.73, 0.0], "species'_gain_of_bader_electrons_with_the_hole": 0.15, "range_of_the_like_atoms'_initial-state_shifts_from_this_one_eV": [-0.21, 0.02], "correction_for_the_hole's_images_already_included_eV": 2.84}}, {"line": "N 1s", "atom": "N3", "which_is": "surface N bonded to 2 H and Si, and to B of the species", "atoms_like_it_with_itself": 1, "bond_lengths_ang": {"H": [1.02, 1.04], "Si": [1.89], "species B": [1.58]}, "hydrogen_bonds": ["donated to N, 2.26 Å from the H"], "height_over_the_clean_face's_outermost_heavy_atom_ang": 0.1, "binding_energy_eV": {"r²SCAN": 404.43, "HSE06": 404.5, "PBEsol": 404.35}, "in_r²SCAN": {"bader_charge_without_and_with_the_hole_e": [-1.7, -1.55], "correction_for_the_hole's_images_already_included_eV": 2.74}}], "agreement_of_the_functionals": {"shifts_whose_sign_they_agree_on": 2, "shifts_whose_sign_they_disagree_on": 0, "their_mean_span": "0.06 eV, or 2% of the shifts' mean size"}, "clean_face's_top_atoms'_binding_energies_in_r²SCAN_eV": ["N bonded to 2 H and Si, 0.0 Å deep: 402.50"], "structure": {"about": "In Å, with z along the outward normal. The atoms with lines are numbered, and the rest of the species and the slab's nearest atoms follow.", "cell_ang": [[10.872, 0.0, 0.0], [0.0, 10.872, 0.0], [0.0, 0.0, 24.0]], "atoms": ["B1 0.00 0.00 0.00", "Cl2 -1.66 -0.64 -0.51", "N3 1.12 -0.92 -0.63", "Cl 0.21 -0.07 1.82", "Cl 0.28 1.72 -0.64", "H 1.15 -1.78 -0.08", "H 2.01 -0.43 -0.45", "Si 1.18 -1.39 -2.46", "H 2.71 1.91 -0.31", "H -2.76 -3.18 -0.46", "H -2.46 2.13 -0.95", "H 0.47 4.74 -0.98", "N 3.45 1.31 -0.63", "H 3.18 -3.41 -1.01", "Si 2.85 -3.11 -2.44", "H -4.96 -0.78 -1.02", "N -2.19 -3.99 -0.68", "Si 2.05 0.45 -3.62", "H -1.47 -4.06 0.03", "Si -0.87 3.28 -3.58", "Si -2.72 2.44 -2.38", "Si -0.73 -2.30 -3.51"]}, "run_times": ["the ground state of a slab in VASP, in PBEsol and then r²SCAN, with its answer to a field (92 atoms): 410 s on 16 vCPUs (AMD EPYC).", "the ground state of a slab in VASP, in PBEsol and then r²SCAN and then HSE06 (92 atoms): 542 s on 16 vCPUs (AMD EPYC).", "a core hole of a slab in VASP, in PBEsol and then r²SCAN, 3 runs (92 atoms): 229 to 257 s each on 16 vCPUs (AMD EPYC, Intel Xeon).", "a core hole of a slab in VASP, in PBEsol and then r²SCAN and then HSE06, 3 runs (92 atoms): 325 to 381 s each on 16 vCPUs (AMD EPYC)."]}